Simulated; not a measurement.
{"formula": "ThCo2GeC", "space_group": "Cmcm", "property": "relaxed structure and formation energy", "method": {"name": "r²SCAN", "program": "our DFT code", "known_error": "On magnetic metals in our tests, it missed measured formation enthalpies by 0.08 eV per atom and volumes by 2% on average. Its competing phases and elements may have used any of our builds. Put on one zero, their energies agreed within 0.13 meV per atom in nine of ten, but about one magnetic run in fifty ended in another state."}, "notes": ["A learned potential took the relaxation's first steps, and DFT finished it. No distortion of lower symmetry was looked for, except any that an order of spins or orbitals brings, so the crystal may be unstable against one.", "The values with spin–orbit coupling rest on a further run, with no atom moved and the spins started along c. All the others leave it out. In our tests on ThN and ThTe, the coupling raised the formation energy by 0.01 eV per atom in our DFT code, but by 0.06 and 0.03 in VASP.", "The hull is built from a list of measured and predicted phases of these elements, in the same method. Most of those were relaxed by a learned potential and then loosely by DFT, which in a few left the potential's cell as it was.", "In our tests the cohesive energies of 22 transition metals missed by 0.4 eV per atom on average, and a compound carries its elements' errors in proportion.", "In our tests the cohesive energies of Th to Cm missed by up to 1 eV per atom.", "The states at the Fermi level are averaged over about 0.1 eV.", "Our list of phases has no other structure of this formula, so none was compared.", "r²SCAN puts the magnetic metals Cr, Fe and Co too low in energy beside many of their compounds, so one that has been made can seem unstable, most of all where that element is among its competing phases. In our tests, the formation energies of CoSb, Co₂P, Zr₂Co, HfCo₂, FeGe, FeSi and Cr₃Si lay about 0.1 to 0.2 eV per atom above measured ones, but those of Pt's alloys with Cr or Fe (CrPt₃, FePt, FePt₃ and Fe₃Pt) lay about as far below.", "Thorium has no stable isotope, so this crystal is radioactive.", "r²SCAN can give a metal moments that are too large, or that the real one lacks, and can choose the wrong order."], "caution": "Some of these results are doubtful; see the notes after them.", "structure": {"cell": {"a": 3.904, "b": 10.958, "c": 6.843}, "sites": [["Th", "4c", 0, 0.4404, 0.25], ["Co", "8f", 0, 0.1592, 0.056], ["Ge", "4c", 0, 0.7226, 0.25], ["C", "4a", 0, 0, 0]], "relaxed_in": "r²SCAN", "before_relaxation": {"source": "a calculated one from the Alexandria database", "space_group": "Cmcm", "cell": {"a": 3.906, "b": 10.955, "c": 6.877}, "sites": [["Th", "4c", 0, 0.4432, 0.25], ["Co", "8f", 0, 0.1596, 0.0549], ["Ge", "4c", 0, 0.7235, 0.25], ["C", "4a", 0, 0, 0]]}}, "values": {"formation_energy_eV_per_atom": -0.375, "energy_above_hull_meV_per_atom": 40, "cohesive_energy_eV_per_atom": 5.75, "band_gap_eV": 0.0, "states_at_fermi_level_per_eV_per_atom": 0.54, "unenhanced_sommerfeld_coefficient_mJ_per_K2_per_mol_of_atoms": 1.27, "density_g_per_cm3": 9.86, "volume_Å3_per_atom": 14.64, "magnetic_order": "antiferromagnetic", "kind_of_order_is_decided_in_this_method": true, "net_moment_μB_per_formula_unit": 0.0, "formation_energy_with_spin_orbit_eV_per_atom": -0.377, "band_gap_with_spin_orbit_eV": 0.0, "states_at_fermi_level_with_spin_orbit_per_eV_per_atom": 0.53, "dimensions_of_bonding": 3, "is_polar": false, "nearest_neighbours_Å": {"Co–C": 1.79, "Co–Ge": 2.46, "Th–C": 2.68}, "neighbours": {"Th": "4 C at 2.68 Å, 10 Co (4 at 3.06 and 6 at 3.36 Å), 3 Ge (2 at 3.08 and 1 at 3.09 Å) and 2 Th at 3.66 Å", "Co": "1 C at 1.79 Å, 3 Ge at 2.46 Å, 3 Co (1 at 2.65 and 2 at 2.89 Å) and 5 Th (2 at 3.06 and 3 at 3.36 Å)", "Ge": "6 Co at 2.46 Å and 3 Th (2 at 3.08 and 1 at 3.09 Å)", "C": "2 Co at 1.79 Å (180° apart) and 4 Th at 2.68 Å [CCo₂Th₄ octahedron, angles 84 to 96°]"}, "shortest_distances_of_other_pairs_Å": {"Ge–Ge": 3.9}, "lowest_mixture_of_other_formulas": [{"formula": "ThCo2Ge2", "space_group": "I4/mmm", "share_of_atoms": 0.5, "formation_energy_eV_per_atom": -0.566, "structure_is_from": "the Materials Project"}, {"formula": "ThCoC2", "space_group": "Amm2", "share_of_atoms": 0.4, "formation_energy_eV_per_atom": -0.33, "structure_is_from": "the Materials Project"}, {"formula": "Co", "share_of_atoms": 0.1}], "energy_above_that_mixture_meV_per_atom": 40}, "notes_on_the_results": {"notes": ["Through its 4 C, Th shares edges with 4 Th, and corners with 4 Th (Th–C–Th 180°). That count leaves out Co and Ge.", "The formation energy is relative to fcc Th, ferromagnetic fcc Co (lower in r²SCAN than its usual form), diamond Ge and graphite.", "In its magnetic order, a distortion strains the crystal by up to 0.2%, which is averaged out in the structure that is given."]}, "run_times": {"relaxation_and_ground_state": ["The learned potential PET-OMat, first guess at the structure, which DFT may not use (10 atoms): 13 s on 4 vCPUs (AMD EPYC).", "Our DFT code, r²SCAN single point, 7 runs (10 atoms): from 14 s (240 k-points, light settings) to 88 s (240 k-points, spin-polarised, light settings) on 4 vCPUs (Intel Xeon), summing to 4.0 min.", "Our DFT code, r²SCAN single point, 14 runs (spin-polarised): from 22 s (20 atoms, 120 k-points, light settings) to 71 s (20 atoms, 336 k-points) on 16 vCPUs (Intel Xeon), summing to 8.2 min.", "Our DFT code, r²SCAN relaxation, 5 runs (spin-polarised, 6 steps): from 29 s (10 atoms, 300 k-points) to 43 s (20 atoms, 150 k-points) on 16 vCPUs (Intel Xeon), summing to 3.2 min.", "Our DFT code, r²SCAN single point with band energies (20 atoms, 336 k-points, bands at 224 k-points, spin-polarised): 3.4 min on 16 vCPUs (Intel Xeon).", "Our DFT code, r²SCAN single point with density of states (20 atoms, 60 k-points, 480-point k-mesh for the density of states, spin-polarised): 65 s on 16 vCPUs (Intel Xeon).", "Our DFT code, r²SCAN+SOC single point with density of states (20 atoms, 60 k-points, 480-point k-mesh for the density of states): 4.4 min on 16 vCPUs (Intel Xeon).", "Together these used 5.7 vCPU-hours."]}}